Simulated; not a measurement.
{"formula": "ScTi4Te8", "space_group": "R-3m", "property": "relaxed structure and formation energy", "method": {"name": "r²SCAN+rVV10", "program": "dft", "known_error": "On compounds with a large volume per atom in our tests, it missed measured formation enthalpies by 0.06 eV per atom and volumes by 1.7% on average. Its competing phases and elements may have used any of our builds. Put on one zero, their energies agreed within 0.13 meV per atom in nine of ten, but about one magnetic run in fifty ended in another state."}, "notes": ["A learned potential took the relaxation's first steps, and DFT finished it. No distortion of lower symmetry was looked for, except any that an order of spins or orbitals brings, so the crystal may be unstable against one.", "The values with spin–orbit coupling rest on a further run, with no atom moved and the spins started along c. All the others leave it out.", "The hull is built from a list of measured and predicted phases of these elements, in the same method. Most of those were relaxed by a learned potential and then loosely by DFT, which in a few left the potential's cell as it was.", "In our tests the cohesive energies of 22 transition metals missed by 0.4 eV per atom on average, and a compound carries its elements' errors in proportion.", "The states at the Fermi level are averaged over about 0.1 eV.", "A label such as Ti1 counts that element's sites, in the structure's order.", "The formation energy is relative to hcp Sc (ferromagnetic in r²SCAN+rVV10, unlike the real metal; the moments lower that metal by about 40 meV per Sc atom), ω-Ti (lower in r²SCAN+rVV10 than its usual form) and trigonal Te.", "Our list of phases has no other structure of this formula, so none was compared.", "r²SCAN+rVV10 can give a metal moments that are too large, or that the real one lacks, and can choose the wrong order."], "structure": {"cell": {"a": 7.782, "c": 20.295}, "sites": [["Sc", "3a", 0, 0, 0], ["Ti", "3b", 0, 0, 0.5], ["Ti", "9d", 0.5, 0, 0.5], ["Te", "6c", 0, 0, 0.2478], ["Te", "18h", 0.1637, 0.8363, 0.5825]], "relaxed_in": "r²SCAN+rVV10", "before_relaxation": {"source": "a calculated one from the Alexandria database", "space_group": "R-3m", "cell": {"a": 7.725, "c": 20.708}, "sites": [["Sc", "3a", 0, 0, 0], ["Ti", "3b", 0, 0, 0.5], ["Ti", "9d", 0.5, 0, 0.5], ["Te", "6c", 0, 0, 0.2475], ["Te", "18h", 0.1629, 0.8371, 0.5824]]}}, "values": {"formation_energy_eV_per_atom": -0.926, "energy_above_hull_meV_per_atom": 49, "cohesive_energy_eV_per_atom": 4.3, "band_gap_eV": 0.0, "states_at_fermi_level_per_eV_per_atom": 0.42, "unenhanced_sommerfeld_coefficient_mJ_per_K2_per_mol_of_atoms": 1.0, "density_g_per_cm3": 5.88, "volume_Å3_per_atom": 27.29, "magnetic_order": "antiferromagnetic", "kind_of_order_is_decided_in_this_method": true, "net_moment_μB_per_formula_unit": 0.0, "formation_energy_with_spin_orbit_eV_per_atom": -0.921, "band_gap_with_spin_orbit_eV": 0.0, "states_at_fermi_level_with_spin_orbit_per_eV_per_atom": 0.43, "dimensions_of_bonding": 3, "is_polar": false, "nearest_neighbours_Å": {"Ti–Te": 2.77, "Sc–Te": 2.85}, "neighbours": {"Sc": "6 Te at 2.85 Å [ScTe₆ octahedron]", "Ti1": "6 Te at 2.77 Å [TiTe₆ octahedron]", "Ti2": "6 Te (2 at 2.79 and 4 at 2.82 Å) [TiTe₆ octahedron]", "Te1": "3 Ti at 2.79 Å", "Te2": "3 Ti (1 at 2.77 and 2 at 2.82 Å) and 1 Sc at 2.85 Å"}, "shortest_distances_of_other_pairs_Å": {"Ti–Ti": 3.89}, "lowest_mixture_of_other_formulas": [{"formula": "Ti5Te8", "space_group": "C2/m", "share_of_atoms": 0.75, "formation_energy_eV_per_atom": -0.867, "structure_is_from": "the Materials Project"}, {"formula": "Sc2Te3", "space_group": "Fddd", "share_of_atoms": 0.192, "formation_energy_eV_per_atom": -1.442, "structure_is_from": "the Materials Project"}, {"formula": "TiTe2", "space_group": "P-3m1", "share_of_atoms": 0.058, "formation_energy_eV_per_atom": -0.83, "structure_is_from": "the Materials Project"}], "energy_above_that_mixture_meV_per_atom": 49}, "notes_on_the_results": {"notes": ["Through its 6 Te, Sc shares edges with 6 Ti, and corners with 6 Ti. Through its 6 Te, Ti1 shares edges with 6 Ti, and corners with 6 Sc. Through its 6 Te, Ti2 shares edges with 2 Sc and 6 Ti."]}, "run_times": {"relaxation_and_ground_state": ["The learned potential PET-MAD, first guess at the structure, which DFT may not use (13 atoms): 11 s on 4 vCPUs (AMD EPYC).", "r²SCAN+rVV10 single point, 2 runs (13 atoms): 11 s (5×5×5 k-mesh, light settings) and 13 s (3×3×3 k-mesh, spin-polarised) on 4 vCPUs (AMD EPYC).", "r²SCAN+rVV10 single point, 14 runs (spin-polarised): from 6 s (13 atoms, 5×5×5 k-mesh, light settings) to 2.4 min (52 atoms, 64 k-points, light settings) on 16 vCPUs, summing to 8.7 min.", "r²SCAN+rVV10 relaxation, 2 runs (spin-polarised): 19 s (13 atoms, 5×5×5 k-mesh, 5 steps) and 80 s (26 atoms, 200 k-points, 4 steps) on 16 vCPUs (AMD EPYC).", "r²SCAN+rVV10 single point (26 atoms, 64 k-points, spin-polarised, light settings): 6.0 min on 16 vCPUs (AMD EPYC).", "r²SCAN+rVV10 single point with band energies (26 atoms, 200 k-points, bands at 56 k-points, spin-polarised): 89 s on 16 vCPUs (AMD EPYC).", "r²SCAN+rVV10 single point with density of states (26 atoms, 32 k-points, 256-point k-mesh for the density of states, spin-polarised): 38 s on 16 vCPUs (AMD EPYC).", "r²SCAN+rVV10+SOC single point with density of states (26 atoms, 32 k-points, 256-point k-mesh for the density of states): 1.8 min on 16 vCPUs (AMD EPYC).", "Together these used 5.5 vCPU-hours."]}}